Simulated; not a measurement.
{"formula": "La8GeAs3Te4", "space_group": "R-3m", "property": "electric field gradients and quadrupole couplings", "method": {"name": "r²SCAN+rVV10", "program": "dft", "known_error": "In our tests on 74 crystals, 83 quadrupole couplings of various elements lay typically 10% from the measured ones, and within 25% four times in five, though small ones can be far off."}, "notes": ["The gradients are for atoms at rest. Vzz is the tensor's principal value of largest size. A coupling is the size of eQVzz/h, for the isotope's tabulated quadrupole moment Q (Stone, IAEA, INDC(NDS)-0833, 2021). A site's number counts its element's sites in the structure's order.", "Spin–orbit coupling is left out, which can move the gradients at and beside Te. In our tests it moved some heavy elements' by next to nothing, and Bi's in Bi₂Se₃ by over half."], "caution": "Some of these results are doubtful; see the notes after them.", "values": {"sites": {"La1": {"Vzz_1e21_V_per_m2": 0.39, "asymmetry": 0.0, "isotope": "139La", "quadrupole_coupling_size_MHz": 1.97, "highest_NQR_line_MHz": 0.421}, "La2": {"Vzz_1e21_V_per_m2": -1.87, "asymmetry": 0.13, "isotope": "139La", "quadrupole_coupling_size_MHz": 9.3, "highest_NQR_line_MHz": 1.99}, "Ge": {"Vzz_1e21_V_per_m2": 0.99, "asymmetry": 0.0, "isotope": "73Ge", "quadrupole_coupling_size_MHz": 4.7, "highest_NQR_line_MHz": 0.784}, "As": {"Vzz_1e21_V_per_m2": 1.09, "asymmetry": 0.72, "Vzz_axis": "along c", "isotope": "75As", "quadrupole_coupling_size_MHz": 8.18, "highest_NQR_line_MHz": 4.43}, "Te1": {"Vzz_1e21_V_per_m2": null}, "Te2": {"Vzz_1e21_V_per_m2": 1.21, "asymmetry": 0.9}}}, "structure": {"cell": {"a": 8.89, "c": 22.24}, "sites": [["La", "6c", 0, 0, 0.2585], ["La", "18h", 0.1657, 0.8343, 0.075], ["Ge", "3a", 0, 0, 0], ["As", "9e", 0.5, 0, 0], ["Te", "3b", 0, 0, 0.5], ["Te", "9d", 0.5, 0, 0.5]], "relaxed_in": "r²SCAN+rVV10", "starting_structure": "a calculated one from the Alexandria database"}, "ground_state": {"method": "r²SCAN+rVV10", "program": "dft", "energy_above_hull_meV_per_atom": 0, "magnetic_order": "none"}, "notes_on_the_results": {"notes": ["In 10²¹ V/m², Vzz comes out as +0.38 (asymmetry 0.00) at Te1. That isn't given as a value, since it changes much with the k-points.", "At As, a coarser mesh of k-points changes the gradient by 6%.", "By Löwdin's projections, As's p orbital along the axis of Vzz holds 1.33 electrons, and the two across it 1.32 each on average. These counts move charge from anions to cations, so they compare only between sites with like neighbours, and to about 0.03 electron. In our tests an imbalance of under 0.2 electron followed the gradient poorly.", "At La1, La2, Ge and Te2, a coarser mesh of k-points may change the gradient by up to a quarter, or by 0.04 × 10²¹ V/m² where it is small.", "Where the asymmetry is near 1, Vzz's sign and axis say little."]}, "run_times": {"this_property": ["r²SCAN+rVV10 single point with electric field gradients, 2 runs (16 atoms): 23 s (6×6×6 k-mesh) and 24 s (7×7×7 k-mesh) on 16 vCPUs (AMD EPYC).", "r²SCAN+rVV10 single point (16 atoms, 432 k-points): 47 s on 16 vCPUs (AMD EPYC).", "Together these used 25 vCPU-minutes."]}}